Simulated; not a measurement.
{"material": "amorphous SiO₂/largely crystalline HfO₂ with an oxide layer of 50% Nd and 50% W", "family": "dipole layers between amorphous silica and largely crystalline hafnia", "design": {"dopant": "W", "codopant": "Nd", "share": 50}, "added_cations_1e14_per_cm2": {"Nd": 3.63, "W": 3.63}, "method": "Learned potentials made this structure. NEP89 quenched the two films, and PET-MAD relaxed them, and then, with every mass set to 25 u, melted the middle of the stack at 5000 K, held it at 3200 K for 4.5 ps, cooled it to 1400 K in 9 ps and then to 100 K, and relaxed it. r²SCAN in our DFT code at 500 eV (PAW, Γ point, dipole correction) then relaxed it for up to 12 steps, towards 0.12 eV/Å. Atoms tagged 0 stayed where the potentials put them, and those tagged 2 moved as one body. The undoped stacks' and crystalline oxides' values were calculated beforehand in our DFT code, with the same PAW files. A threshold shift is the vacuum step of a blank, which is the same stack with a layer of HfO₂, less this stack's. The learned potential is poor for open 4f shells, so it melted La in place of Nd, and only the DFT relaxation tells the two apart. There Nd is trivalent, with its 4f electrons held in the core, so their levels are left out of the gap.", "check_against_measurements": "This method missed its check: for six elements, differences between mean shifts were 0.32 V off, where 0.25 was allowed and predicting no change gives 0.44. That supports a large change's direction, and not its size. The other quantities are unchecked. No measured shift was compared for Nd. No measured shift was compared for W.", "limits": "There is no silicon channel, gate metal or fixed charge, and the layer was put at the interface by hand. The potentials have no explicit long-range electrostatics. PET-MAD's energies favour large dipoles more than r²SCAN's do, so it probably exaggerates differences between layers. The slab's free faces can set its gap. The melt's height is fixed by an assumed volume for each oxide, which the added thickness mostly repeats.", "note": "This is one small glass. Its step scatters from glass to glass by 0.6 to 1.2 V, depending on the layer, so only the mean of many is a prediction. A state's shares are as our DFT code divides it among the atoms, and another division would give other shares.", "caution": "Some of these results are doubtful; see the notes after them.", "zero_of_the_shifts": "The blank only adds HfO₂ to HfO₂, which should shift nothing, yet its vacuum step lies 0.26 ± 0.05 V from that of the stack with no layer, for an unknown cause. So the zero of these shifts is unsure by about that much, and those from the blank were mostly more negative than the measured ones.", "threshold_shift_of_all_cells_V": {"mean": -0.322, "standard_error": 0.081, "cells": 128, "mean_from_the_stack_with_no_layer": -0.058}, "r2SCAN": {"vacuum_step_hafnia_less_silica_eV": -0.695, "slab_gap_eV": 3.732, "highest_filled_state_shares": {"Si": 0.0, "O": 0.95, "Hf": 0.05, "W": 0.0, "Nd": 0.0}, "lowest_empty_state_shares": {"Si": 0.01, "O": 0.41, "Hf": 0.01, "W": 0.51, "Nd": 0.06}, "threshold_shift_V": -1.388, "largest_force_left_eV_per_angstrom": 0.089, "dopants": {"Nd": {"effective_coordination_number": 5.44, "oxygen_bond_angstrom": 2.378, "share_of_its_oxygens_on_Si": 0.27, "share_of_its_oxygens_on_Hf": 0.23}, "W": {"effective_coordination_number": 4.16, "oxygen_bond_angstrom": 1.804, "share_of_its_oxygens_on_Si": 0.12, "share_of_its_oxygens_on_Hf": 0.24}}, "Si_O_Si_bridges": 45, "oxygens_on_one_Si": 6, "O_O_bonds": 0}, "structure_from_the_learned_potentials": {"cell_angstrom": [10.5, 10.5, 30.0], "elements": "Si Si Si O O Si O Si O O O O O Si O Si O Si O O O Si O O Si O O O O O Si Si Si O Si Si O Si O O O O Si O Si O O O O O Si Si O O O Si Si O O O Si O O Si O O O O O O O O Hf O O O Hf O O O O O O O O O O O Hf Hf O O O O Hf O Hf Hf Hf Hf Hf O O O O Hf O Hf O Hf Hf O O O O Hf O O Hf O Hf Hf Hf O O Hf Hf O Hf Hf O O O O Hf O O O O O O O O O O O O O W W O Nd O W O O O Nd O O O W Nd Nd O O O O O O", "tags": "10000010011110101010001000001111110011000001101000111111111011110110100012221221221222211111122111212121121212221121112221122111221221211122122111111111111111111111111111", "positions_angstrom": [[4.258, 5.152, 11.513], [4.351, 6.326, 8.765], [2.448, 8.462, 7.916], [2.838, 4.144, 6.076], [7.627, 9.33, 5.218], [5.653, 1.527, 7.665], [5.21, 0.699, 8.973], [7.677, 0.293, 5.913], [6.146, 0.677, 6.346], [9.944, 2.642, 12.424], [7.201, 7.339, 12.264], [3.899, 6.176, 10.307], [3.716, 10.071, 10.862], [7.079, 5.138, 6.018], [7.769, 9.774, 11.15], [1.261, 4.443, 6.326], [1.746, 4.057, 10.273], [0.442, 7.311, 6.267], [2.898, 1.684, 9.439], [1.574, 8.473, 6.533], [0.241, 3.421, 5.525], [9.214, 2.897, 5.841], [8.488, 4.947, 12.025], [8.537, 1.519, 5.182], [8.112, 7.9, 5.848], [5.745, 7.101, 8.607], [7.882, 7.853, 7.469], [10.353, 6.924, 7.718], [9.659, 3.737, 10.009], [10.293, 0.09, 11.64], [0.106, 7.533, 9.223], [9.228, 10.112, 10.505], [7.352, 5.944, 11.457], [0.214, 6.125, 10.017], [7.291, 6.694, 8.458], [4.309, 4.074, 6.754], [5.603, 9.479, 12.545], [7.105, 8.937, 12.352], [3.362, 9.729, 8.264], [4.557, 2.524, 7.067], [8.149, 4.062, 5.457], [8.451, 0.153, 7.33], [8.473, 1.536, 8.199], [9.61, 8.675, 9.818], [3.729, 0.276, 9.427], [7.405, 5.312, 7.61], [1.498, 8.341, 9.215], [3.285, 7.091, 7.83], [7.002, 2.208, 8.269], [9.685, 7.836, 5.414], [3.961, 9.634, 12.415], [8.898, 3.448, 11.452], [7.813, 6.393, 9.949], [3.507, 5.446, 12.855], [7.527, 2.609, 11.442], [0.469, 1.381, 12.39], [2.556, 0.757, 14.443], [9.088, 0.937, 9.58], [1.014, 0.868, 13.818], [4.376, 4.826, 8.189], [2.612, 2.771, 10.613], [5.921, 5.14, 11.579], [3.11, 8.431, 12.941], [0.449, 4.595, 9.482], [0.984, 4.418, 7.946], [3.735, 0.548, 13.267], [2.936, 2.196, 15.08], [9.368, 2.627, 7.439], [7.967, 9.389, 13.681], [7.318, 6.586, 5.284], [1.026, 5.926, 5.688], [5.529, 4.662, 5.829], [4.003, 0.952, 19.274], [3.815, 6.403, 22.996], [6.302, 1.157, 24.755], [3.815, 9.903, 22.997], [6.514, 2.9, 20.644], [6.344, 6.404, 22.798], [1.097, 6.399, 22.819], [5.188, 4.746, 21.071], [6.301, 4.654, 24.752], [3.502, 1.149, 24.815], [2.474, 8.166, 21.047], [8.742, 8.151, 24.818], [1.056, 4.65, 24.775], [6.302, 8.16, 24.748], [9.071, 2.896, 23.003], [4.936, 2.844, 19.378], [6.575, 9.891, 20.69], [1.335, 9.921, 20.698], [2.729, 6.448, 19.153], [5.425, 3.859, 14.455], [2.025, 4.471, 16.071], [6.344, 9.91, 22.794], [2.354, 6.4, 24.398], [10.465, 10.011, 19.194], [1.35, 6.376, 20.727], [9.187, 4.668, 19.332], [10.189, 1.148, 23.298], [9.064, 1.201, 19.604], [7.595, 9.901, 24.383], [7.701, 8.14, 20.936], [1.098, 9.901, 22.817], [5.201, 1.026, 21.101], [2.5, 4.611, 20.923], [2.353, 2.899, 24.398], [0.151, 5.91, 14.57], [10.186, 4.648, 23.301], [7.898, 6.492, 19.044], [7.594, 6.401, 24.385], [2.353, 9.9, 24.399], [9.071, 9.899, 23.001], [5.18, 8.123, 21.154], [7.702, 1.169, 21.042], [6.346, 2.899, 22.795], [1.268, 2.964, 20.62], [2.442, 1.229, 20.55], [10.455, 1.155, 21.17], [7.594, 2.897, 24.384], [3.502, 8.15, 24.814], [4.933, 4.653, 23.279], [3.894, 4.695, 19.394], [6.584, 6.395, 20.664], [1.099, 2.894, 22.816], [3.817, 2.902, 22.999], [9.209, 8.176, 19.502], [3.86, 8.105, 19.598], [3.48, 1.491, 17.472], [4.932, 8.154, 23.277], [4.934, 1.153, 23.278], [2.507, 9.999, 15.415], [1.058, 8.152, 24.775], [8.74, 4.647, 24.816], [10.438, 4.626, 21.114], [10.187, 8.151, 23.3], [7.711, 4.659, 20.784], [10.402, 6.426, 19.375], [9.628, 5.178, 17.222], [1.058, 1.152, 24.775], [8.744, 1.147, 24.817], [6.818, 5.115, 16.646], [9.072, 6.4, 23.006], [3.501, 4.652, 24.813], [5.194, 9.74, 19.123], [4.273, 4.188, 17.252], [7.961, 9.953, 19.148], [2.622, 9.666, 18.981], [9.177, 0.223, 16.034], [5.261, 4.861, 15.919], [7.701, 10.488, 15.135], [9.293, 8.097, 17.444], [0.87, 9.839, 16.962], [6.499, 9.732, 16.162], [9.937, 6.535, 16.08], [10.3, 2.886, 19.247], [4.698, 6.538, 15.616], [5.247, 6.518, 19.042], [5.743, 2.368, 12.72], [4.016, 3.478, 11.163], [8.348, 7.025, 15.376], [1.838, 1.897, 11.702], [2.288, 2.876, 16.816], [2.423, 6.754, 14.412], [6.908, 7.529, 17.142], [7.051, 1.51, 14.529], [7.848, 2.807, 19.068], [0.804, 1.953, 16.831], [2.305, 3.439, 18.728], [1.009, 7.59, 16.254], [10.478, 8.249, 21.151]]}, "structure_after_r2SCAN": {"cell_angstrom": [10.5, 10.5, 30.0], "elements": "Si Si Si O O Si O Si O O O O O Si O Si O Si O O O Si O O Si O O O O O Si Si Si O Si Si O Si O O O O Si O Si O O O O O Si Si O O O Si Si O O O Si O O Si O O O O O O O O Hf O O O Hf O O O O O O O O O O O Hf Hf O O O O Hf O Hf Hf Hf Hf Hf O O O O Hf O Hf O Hf Hf O O O O Hf O O Hf O Hf Hf Hf O O Hf Hf O Hf Hf O O O O Hf O O O O O O O O O O O O O W W O Nd O W O O O Nd O O O W Nd Nd O O O O O O", "tags": "10000010011110101010001000001111110011000001101000111111111011110110100012221221221222211111122111212121121212221121112221122111221221211122122111111111111111111111111111", "positions_angstrom": [[4.401, 5.18, 11.508], [4.351, 6.326, 8.765], [2.448, 8.462, 7.916], [2.838, 4.144, 6.076], [7.627, 9.33, 5.218], [5.653, 1.527, 7.665], [5.27, 0.63, 8.94], [7.677, 0.293, 5.913], [6.146, 0.677, 6.346], [10.033, 2.623, 12.491], [7.413, 7.369, 12.278], [3.937, 6.178, 10.316], [3.868, 9.969, 10.857], [7.079, 5.138, 6.018], [7.92, 9.829, 11.186], [1.261, 4.443, 6.326], [1.887, 4.078, 10.21], [0.442, 7.311, 6.267], [3.013, 1.65, 9.508], [1.574, 8.473, 6.533], [0.241, 3.421, 5.525], [9.214, 2.897, 5.841], [8.623, 4.972, 12.021], [8.537, 1.519, 5.182], [8.112, 7.9, 5.848], [5.745, 7.101, 8.607], [7.882, 7.853, 7.469], [10.353, 6.924, 7.718], [9.775, 3.685, 10.074], [10.48, 0.148, 11.599], [0.128, 7.517, 9.232], [9.358, 10.158, 10.511], [7.5, 5.979, 11.452], [0.264, 6.11, 10.019], [7.291, 6.694, 8.458], [4.309, 4.074, 6.754], [5.786, 9.465, 12.583], [7.296, 8.967, 12.384], [3.362, 9.729, 8.264], [4.557, 2.524, 7.067], [8.149, 4.062, 5.457], [8.451, 0.153, 7.33], [8.473, 1.536, 8.199], [9.68, 8.702, 9.824], [3.807, 0.223, 9.452], [7.405, 5.312, 7.61], [1.525, 8.317, 9.22], [3.285, 7.091, 7.83], [7.002, 2.208, 8.269], [9.685, 7.836, 5.414], [4.162, 9.65, 12.436], [8.979, 3.433, 11.517], [7.891, 6.428, 9.922], [3.731, 5.437, 12.895], [7.589, 2.637, 11.532], [0.627, 1.422, 12.421], [2.831, 0.91, 14.41], [9.153, 0.954, 9.556], [1.253, 0.908, 13.828], [4.376, 4.826, 8.189], [2.749, 2.808, 10.619], [6.054, 5.21, 11.529], [3.31, 8.489, 13.045], [0.522, 4.575, 9.507], [0.984, 4.418, 7.946], [3.957, 0.631, 13.18], [3.285, 2.384, 14.908], [9.368, 2.627, 7.439], [8.184, 9.44, 13.688], [7.318, 6.586, 5.284], [1.026, 5.926, 5.688], [5.529, 4.662, 5.829], [4.435, 1.339, 19.204], [4.242, 6.785, 22.925], [6.729, 1.538, 24.684], [4.242, 10.284, 22.926], [6.954, 3.279, 20.588], [6.771, 6.785, 22.727], [1.524, 6.781, 22.748], [5.601, 5.148, 20.99], [6.728, 5.036, 24.681], [3.929, 1.531, 24.745], [2.901, 8.551, 20.959], [9.169, 8.532, 24.747], [1.483, 5.031, 24.704], [6.729, 8.541, 24.677], [9.498, 3.278, 22.932], [5.389, 3.22, 19.334], [7.002, 10.272, 20.622], [1.764, 10.299, 20.606], [3.18, 6.812, 19.092], [5.9, 4.075, 14.455], [2.564, 4.676, 15.954], [6.771, 10.292, 22.723], [2.78, 6.782, 24.328], [10.899, 10.369, 19.083], [1.789, 6.751, 20.655], [9.615, 5.022, 19.309], [10.616, 1.529, 23.227], [9.496, 1.574, 19.538], [8.022, 10.283, 24.312], [8.127, 8.517, 20.871], [1.525, 10.283, 22.746], [5.625, 1.406, 21.026], [2.92, 4.963, 20.822], [2.78, 3.28, 24.327], [0.524, 6.073, 14.564], [10.613, 5.029, 23.23], [8.345, 6.845, 19.02], [8.021, 6.782, 24.314], [2.78, 10.282, 24.328], [9.498, 10.28, 22.93], [5.598, 8.496, 21.075], [8.133, 1.551, 20.973], [6.773, 3.281, 22.724], [1.703, 3.316, 20.553], [2.879, 1.596, 20.505], [10.881, 1.511, 21.088], [8.021, 3.279, 24.313], [3.929, 8.532, 24.744], [5.36, 5.034, 23.208], [4.322, 5.051, 19.321], [6.996, 6.776, 20.603], [1.526, 3.276, 22.745], [4.244, 3.283, 22.928], [9.63, 8.543, 19.45], [4.283, 8.504, 19.51], [4.145, 1.877, 17.31], [5.359, 8.536, 23.206], [5.361, 1.534, 23.207], [2.861, 10.26, 15.492], [1.485, 8.533, 24.704], [9.167, 5.029, 24.745], [10.871, 5.0, 21.051], [10.614, 8.532, 23.23], [8.13, 5.037, 20.752], [10.85, 6.806, 19.315], [10.042, 5.471, 17.217], [1.485, 1.534, 24.704], [9.171, 1.528, 24.746], [7.288, 5.393, 16.63], [9.499, 6.781, 22.935], [3.928, 5.033, 24.742], [5.622, 10.143, 19.074], [4.742, 4.527, 17.231], [8.398, 10.329, 19.097], [3.054, 10.075, 18.904], [9.506, 0.482, 15.862], [5.739, 5.125, 15.886], [7.973, 10.607, 15.093], [9.683, 8.414, 17.368], [1.073, 10.078, 16.836], [6.875, 9.86, 16.238], [10.322, 6.793, 16.035], [10.749, 3.255, 19.18], [5.15, 6.777, 15.526], [5.705, 6.93, 18.927], [5.792, 2.512, 12.844], [4.16, 3.506, 11.156], [8.733, 7.271, 15.342], [1.968, 2.016, 11.752], [2.808, 3.084, 16.743], [2.783, 6.773, 14.48], [7.334, 7.728, 17.139], [7.184, 1.542, 14.455], [8.293, 3.198, 19.023], [1.348, 2.119, 16.842], [2.791, 3.692, 18.644], [1.386, 7.841, 16.184], [10.903, 8.638, 21.077]]}, "notes_on_the_results": {"known_limit": "Where our DFT code holds a lanthanide's 4f shell in the core, it uses pslibrary's PAW files with an added f projector. That projector was set by agreement with VASP, so a repeat in VASP isn't wholly independent. "}, "run_times": ["melt and quench of 2 cells with the learned potential PET-MAD, 64 runs (170 atoms): 2,180 to 5,684 s each on 4 vCPUs (AMD EPYC, Intel Xeon).", "r²SCAN relaxation in our DFT code, 128 runs (170 atoms): 143 to 1,262 s each on 16 vCPUs (AMD EPYC, Intel Xeon).", "HSE06 single point in our DFT code, 4 runs (170 atoms): 430 to 771 s each on 16 vCPUs (AMD EPYC, Intel Xeon)."]}